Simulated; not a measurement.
{"formula": "CaB2S4", "space_group": "P2_1/c", "property": "electric field gradients and quadrupole couplings", "method": {"name": "r²SCAN", "program": "dft", "known_error": "In our tests on 74 crystals, 83 quadrupole couplings of various elements lay typically 10% from the measured ones, and within 25% four times in five, though small ones can be far off."}, "notes": ["The gradients are for atoms at rest. Vzz is the tensor's principal value of largest size. A coupling is the size of eQVzz/h, for the isotope's tabulated quadrupole moment Q (Stone, IAEA, INDC(NDS)-0833, 2021). A site's number counts its element's sites in the structure's order.", "The remaining notes are on the crystal's structure and ground state.", "The gap in r²SCAN is typically 20 to 30% too narrow, by our tests."], "caution": "Some of these results are doubtful; see the notes after them.", "values": {"sites": {"Ca": {"Vzz_1e21_V_per_m2": -1.26, "asymmetry": 0.22, "isotope": "43Ca", "quadrupole_coupling_size_MHz": 1.24, "highest_NQR_line_MHz": 0.264}, "B1": {"Vzz_1e21_V_per_m2": 0.187, "asymmetry": 0.83, "Vzz_axis": "at 81° to its shortest bond (to S)", "isotope": "11B", "quadrupole_coupling_size_MHz": 0.184, "highest_NQR_line_MHz": 0.102}, "B2": {"Vzz_1e21_V_per_m2": 0.51, "asymmetry": 0.89, "Vzz_axis": "at 85° to its shortest bond (to S)", "isotope": "11B", "quadrupole_coupling_size_MHz": 0.496, "highest_NQR_line_MHz": 0.279}, "S1": {"Vzz_1e21_V_per_m2": -11.7, "asymmetry": 0.93, "isotope": "33S", "quadrupole_coupling_size_MHz": 19.6, "highest_NQR_line_MHz": 11.1}, "S2": {"Vzz_1e21_V_per_m2": -12.3, "asymmetry": 0.38, "isotope": "33S", "quadrupole_coupling_size_MHz": 20.7, "highest_NQR_line_MHz": 10.6}, "S3": {"Vzz_1e21_V_per_m2": -11.5, "asymmetry": 0.87, "isotope": "33S", "quadrupole_coupling_size_MHz": 19.3, "highest_NQR_line_MHz": 10.8}, "S4": {"Vzz_1e21_V_per_m2": -12.5, "asymmetry": 0.85, "isotope": "33S", "quadrupole_coupling_size_MHz": 21.0, "highest_NQR_line_MHz": 11.7}}}, "structure": {"cell": {"a": 6.273, "b": 13.935, "c": 6.106, "beta": 109.83}, "sites": [["Ca", "4e", 0.1911, 0.108, 0.2765], ["B", "4e", 0.2726, 0.7257, 0.8395], ["B", "4e", 0.4722, 0.5821, 0.5864], ["S", "4e", 0.0805, 0.7398, 0.0252], ["S", "4e", 0.255, 0.0037, 0.8681], ["S", "4e", 0.3844, 0.5961, 0.856], ["S", "4e", 0.4625, 0.1968, 0.04]], "relaxed_in": "r²SCAN", "starting_structure": "a guess, made by putting other elements into another crystal's structure, and relaxing or resizing it with learned potentials"}, "ground_state": {"method": "r²SCAN", "program": "dft", "energy_above_hull_meV_per_atom": 14, "magnetic_order": "none"}, "notes_on_the_results": {"notes": ["By Löwdin's projections, B1's p orbital along the axis of Vzz holds 0.77 electrons, and the two across it 0.78 each on average; B2's p orbital along the axis of Vzz holds 0.73 electrons, and the two across it 0.78 each on average. These counts move charge from anions to cations, so they compare only between sites with like neighbours, and to about 0.03 electron. In our tests an imbalance of under 0.2 electron followed the gradient poorly.", "Where the asymmetry is near 1, Vzz's sign and axis say little.", "The remaining notes are on the crystal's structure and ground state.", "Another structure of this formula, one built by analogy with a form of CaGa₂S₄, in space group Cccm, lies 13 meV per atom below the crystal."]}, "run_times": {"this_property": ["r²SCAN single point with electric field gradients (28 atoms, 80 k-points): 12 s on 16 vCPUs (AMD EPYC).", "r²SCAN single point (28 atoms, 80 k-points): 15 s on 16 vCPUs (AMD EPYC).", "Together these used 7.2 vCPU-minutes."]}}